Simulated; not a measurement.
{"formula": "Y3Se", "space_group": "R-3m", "property": "altermagnetism and spin splitting", "method": {"name": "r²SCAN+rVV10", "program": "dft", "known_error": "Its classing of a given order agreed with a second analysis for all 137 antiferromagnets in our tests, so it is as sure as the calculated order and structure."}, "notes": ["These values belong to the calculated collinear order, which may well not be the real one, and another order would have others.", "The remaining notes are on the crystal's structure and ground state.", "r²SCAN+rVV10 can give a metal moments that are too large, or that the real one lacks, and can choose the wrong order."], "structure": {"cell": {"a": 3.793, "c": 28.628}, "sites": [["Y", "3a", 0, 0, 0], ["Y", "6c", 0, 0, 0.2317], ["Se", "3b", 0, 0, 0.5]], "relaxed_in": "r²SCAN+rVV10", "starting_structure": "a calculated one from the Alexandria database"}, "values": {"is_altermagnet": false, "largest_spin_moment_within_a_sphere_μB": 0.56}, "ground_state": {"method": "r²SCAN+rVV10", "program": "dft", "energy_above_hull_meV_per_atom": 42, "magnetic_order": "antiferromagnetic"}, "notes_on_the_results": {"notes": ["In the calculated order, spins are parallel out to 7.59 Å, and opposed in all of the Y1–Y1 pairs at 9.79 Å and in none at 10.04 Å. That leaves out the Y atoms with smaller moments. An element's sites are numbered as they come in the structure. The real crystal's pattern can be another.", "It isn't an altermagnet, since a translation takes one spin's atoms to the other's, which makes the two spins' bands the same at every k-point. None of the orders that were searched is one."]}}